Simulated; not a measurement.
{"formula": "CrMoO4F", "space_group": "P4/nmm", "property": "Bader charges", "method": {"name": "r²SCAN+U (U = 1 eV on Cr and 2.7 eV on Mo), with Bader's analysis of the density", "program": "our DFT code", "known_error": "In our tests on over 100 crystals, our DFT code's and VASP's mean charges of an element differed by 0.01 e in the median, and by about 0.3 e at most, in perchlorates, where our DFT code's match a calculation with all the electrons."}, "notes": ["A Bader charge is not an oxidation state: in a salt it's usually smaller, and in an alloy it also counts how the atoms share the space.", "Our own script averages the atoms' charges, and gives any maximum of the density on a bond between two like atoms of a non-metal or metalloid to those atoms.", "The remaining notes are on the crystal's structure and ground state.", "In our tests on oxides, the gap in r²SCAN with a U missed measured ones by 0.5 eV on average, and was about as often too wide as too narrow.", "r²SCAN+U can choose the wrong magnetic order, or give one to a crystal that really has none."], "structure": {"origin_choice": 2, "cell": {"a": 6.824, "c": 3.941}, "sites": [["Cr", "2c", 0.25, 0.25, 0.252], ["Mo", "2a", 0.75, 0.25, 0], ["O", "8i", 0.25, 0.5352, 0.2492], ["F", "2c", 0.25, 0.25, 0.7513]], "relaxed_in": "r²SCAN+U (U = 1 eV on Cr and 2.7 eV on Mo)", "starting_structure": "a calculated one from the Open Quantum Materials Database"}, "values": {"mean_charges_e": {"Cr": 2.04, "Mo": 2.82, "O": -1.03, "F": -0.75}, "mean_basin_volumes_Å3": {"Cr": 7.6, "Mo": 10.6, "O": 14.8, "F": 14.3}}, "ground_state": {"method": "r²SCAN+U", "program": "our DFT code", "energy_above_hull_meV_per_atom": 21, "magnetic_order": "antiferromagnetic"}, "run_times": {"this_property": ["Our DFT code, r²SCAN+U single point with Bader charges (28 atoms, 96 k-points, spin-polarised): 32 s on 16 vCPUs (AMD EPYC)."]}}